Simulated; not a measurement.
{"material": "amorphous SiO₂/largely crystalline HfO₂ with an oxide layer of Li, at 3.6×10¹⁴ cations/cm²", "family": "thinner and thicker dipole layers between amorphous silica and largely crystalline hafnia", "design": {"dopant": "Li", "codopant": null, "share": 50, "cations": 4}, "added_cations_1e14_per_cm2": {"Li": 3.63}, "method": "Learned potentials made this structure. NEP89 quenched the two films, and PET-MAD relaxed them, and then, with every mass set to 25 u, melted the middle of the stack at 5000 K, held it at 3200 K for 4.5 ps, cooled it to 1400 K in 9 ps and then to 100 K, and relaxed it. r²SCAN at 500 eV (PAW, Γ point, dipole correction) then relaxed it for up to 12 steps, towards 0.12 eV/Å. Atoms tagged 0 stayed where the potentials put them, and those tagged 2 moved as one body. The undoped stacks' and crystalline oxides' values were calculated beforehand in the DFT code, with the same PAW files. A threshold shift is the vacuum step of a blank, which is the same stack with a layer of HfO₂, less this stack's. The blank's layer has as many cations as this one. What HSE06 adds to the blank is taken from a blank with eight. No cell was tested for whether bonds still join the silica to the hafnia.", "check_against_measurements": "At this dose the method failed its check. With La, Al and Y, mean shifts from the blank were 0.165 V off, where predicting no shift gives 0.166, though the three came out in the measured order. From the stack with no layer, which wasn't the check's zero, they were 0.05 V off. The measured values were interpolated or scaled from other doses, and the other elements and quantities are unchecked at this one. No measured shift was compared for Li.", "limits": "There is no silicon channel, gate metal or fixed charge, and the layer was put at the interface by hand. The potentials have no explicit long-range electrostatics. PET-MAD's energies favour large dipoles more than r²SCAN's do, so it probably exaggerates differences between layers. The slab's free faces can set its gap. The melt's height is fixed by an assumed volume for each oxide, which the added thickness mostly repeats.", "note": "This is one small glass. Its step scatters from glass to glass by 0.6 to 1.2 V, depending on the layer, so only the mean of many is a prediction. A state's shares are as the DFT code divides it among the atoms, and another division would give other shares.", "zero_of_the_shifts": "The blank only adds HfO₂ to HfO₂, which should shift nothing, yet its vacuum step lies 0.21 ± 0.05 V from that of the stack with no layer, for an unknown cause. So the zero of these shifts is unsure by about that much, and those from the blank were mostly more negative than the measured ones.", "threshold_shift_of_all_cells_V": {"mean": -0.721, "standard_error": 0.085, "cells": 127, "mean_from_the_stack_with_no_layer": -0.509}, "r2SCAN": {"vacuum_step_hafnia_less_silica_eV": 0.017, "slab_gap_eV": 3.844, "highest_filled_state_shares": {"O": 0.95, "Si": 0.0, "Hf": 0.05, "Li": 0.0}, "lowest_empty_state_shares": {"O": 0.55, "Si": 0.13, "Hf": 0.3, "Li": 0.02}, "threshold_shift_V": -1.439, "largest_force_left_eV_per_angstrom": 0.491, "dopants": {"Li": {"effective_coordination_number": 3.01, "oxygen_bond_angstrom": 1.942, "share_of_its_oxygens_on_Si": 0.5, "share_of_its_oxygens_on_Hf": 0.71}}, "Si_O_Si_bridges": 41, "oxygens_on_one_Si": 14, "O_O_bonds": 0}, "HSE06_on_that_structure": {"vacuum_step_hafnia_less_silica_eV": -0.031, "slab_gap_eV": 4.838}, "structure_from_the_learned_potentials": {"cell_angstrom": [10.5, 10.5, 27.0], "elements": "O Si Si Si O O O Si O O O O O O O Si O O Si Si O O Si O O Si O O Si O Si O Si O Si O O O Si O O O O O Si Si O O O Si O O O O Si O O Si O O O O O Si O Si O Si Si Si O O O O Hf O O O Hf Hf O Hf O Hf Hf O O Hf O O O O Hf O O O O Hf Hf O O O Hf O O Hf O O O O Hf O Hf Hf O O Hf Hf Hf O O O O O O O O O Hf O O Hf Hf Hf Hf O O O O Hf O O O O O Li Li Li Li O", "tags": "000101011001010100111011011100010111100000010000100101010111101011000101121212111112222212121112122222221121222112121211212212111121221211222111111111", "positions_angstrom": [[7.743, 0.365, 5.517], [9.655, 6.299, 8.136], [7.18, 1.645, 6.392], [8.084, 6.708, 10.852], [1.966, 5.513, 5.719], [2.514, 3.957, 9.607], [10.245, 7.582, 7.351], [1.574, 8.845, 10.08], [2.285, 1.013, 11.112], [6.762, 8.245, 5.323], [7.498, 1.3, 7.97], [0.359, 2.534, 10.534], [8.402, 5.485, 7.485], [5.328, 9.544, 11.511], [0.429, 5.288, 8.057], [1.99, 1.602, 12.593], [3.124, 0.401, 6.744], [3.268, 7.054, 7.482], [8.078, 10.211, 17.043], [10.408, 5.66, 12.459], [7.697, 8.145, 11.466], [9.973, 4.476, 5.766], [5.133, 6.049, 11.027], [4.678, 7.144, 12.105], [5.882, 6.712, 7.31], [10.351, 7.211, 14.83], [7.495, 10.435, 12.723], [7.339, 10.248, 10.057], [1.796, 0.036, 7.614], [5.55, 1.588, 6.193], [4.544, 6.226, 8.068], [0.399, 10.06, 10.456], [3.195, 3.532, 8.16], [8.942, 6.756, 9.502], [1.448, 3.726, 10.81], [10.458, 4.42, 13.486], [6.684, 5.93, 10.634], [1.057, 1.199, 8.508], [6.973, 10.341, 8.519], [4.412, 6.795, 5.183], [4.245, 4.676, 7.686], [9.366, 8.758, 5.331], [4.045, 2.17, 8.269], [4.617, 4.651, 11.585], [7.913, 9.271, 5.912], [8.308, 4.665, 6.088], [7.144, 5.593, 5.284], [2.264, 9.379, 8.659], [0.562, 6.006, 15.742], [2.872, 6.86, 5.904], [5.365, 10.351, 8.161], [4.374, 6.438, 9.642], [7.734, 9.245, 7.561], [2.78, 8.846, 11.188], [6.051, 6.814, 5.698], [0.842, 5.156, 11.18], [7.751, 3.126, 6.062], [6.948, 9.583, 11.49], [5.278, 8.04, 16.174], [0.569, 1.414, 13.269], [0.386, 8.603, 15.44], [1.903, 3.441, 7.148], [8.747, 7.149, 14.869], [0.908, 4.65, 6.625], [0.919, 7.456, 9.946], [4.092, 8.666, 12.087], [0.64, 10.018, 6.642], [0.274, 8.526, 6.151], [4.538, 0.976, 7.311], [0.955, 1.042, 10.11], [1.712, 7.989, 5.513], [8.917, 5.848, 11.924], [8.562, 2.092, 13.745], [2.359, 5.692, 19.995], [10.111, 2.88, 14.578], [10.332, 2.196, 19.789], [9.252, 3.115, 16.386], [2.36, 9.192, 19.998], [5.65, 1.882, 17.537], [5.015, 4.457, 16.42], [2.976, 8.658, 17.238], [10.443, 5.753, 17.68], [9.553, 0.41, 17.156], [3.825, 9.191, 21.396], [6.49, 0.448, 20.294], [7.605, 2.199, 19.996], [5.077, 5.697, 19.812], [6.49, 7.446, 20.294], [6.953, 0.42, 18.086], [5.12, 0.445, 21.768], [0.414, 6.96, 13.283], [7.936, 3.948, 21.812], [2.979, 1.798, 15.707], [3.702, 3.948, 14.856], [0.859, 4.004, 18.144], [7.602, 9.197, 19.999], [2.263, 3.24, 12.172], [3.825, 2.19, 21.396], [9.082, 2.196, 21.376], [10.374, 7.446, 21.743], [7.934, 0.449, 21.811], [10.331, 5.695, 19.789], [3.824, 5.691, 21.394], [5.077, 9.196, 19.812], [7.418, 10.471, 15.599], [0.038, 2.171, 17.668], [2.677, 7.44, 21.812], [8.381, 8.671, 17.243], [2.677, 3.941, 21.812], [5.121, 7.442, 21.769], [1.246, 0.441, 20.277], [0.859, 7.486, 18.129], [4.249, 3.405, 13.015], [1.245, 3.941, 20.274], [3.774, 9.037, 13.615], [2.677, 0.44, 21.817], [7.386, 7.133, 16.379], [9.082, 5.695, 21.376], [6.89, 1.296, 14.221], [3.684, 5.802, 17.015], [10.376, 3.943, 21.745], [8.564, 5.792, 17.308], [10.373, 0.446, 21.744], [5.121, 3.944, 21.77], [4.719, 0.588, 15.999], [5.078, 2.198, 19.813], [3.836, 2.734, 17.236], [6.332, 7.238, 18.225], [4.403, 7.38, 17.925], [1.331, 0.634, 18.155], [2.36, 2.19, 19.998], [0.953, 9.346, 17.195], [1.245, 7.442, 20.274], [9.081, 9.195, 21.376], [3.894, 9.352, 15.536], [7.604, 5.696, 19.997], [5.722, 2.252, 12.918], [6.23, 3.777, 18.016], [7.935, 7.446, 21.811], [6.49, 3.947, 20.295], [10.33, 9.196, 19.789], [2.166, 10.481, 15.749], [1.143, 2.491, 15.894], [6.405, 5.492, 15.631], [3.229, 1.556, 13.623], [1.811, 6.064, 9.446], [7.735, 4.173, 16.667], [2.34, 5.385, 15.666], [9.36, 0.507, 12.748], [6.242, 2.644, 15.752]]}, "structure_after_r2SCAN": {"cell_angstrom": [10.5, 10.5, 27.0], "elements": "O Si Si Si O O O Si O O O O O O O Si O O Si Si O O Si O O Si O O Si O Si O Si O Si O O O Si O O O O O Si Si O O O Si O O O O Si O O Si O O O O O Si O Si O Si Si Si O O O O Hf O O O Hf Hf O Hf O Hf Hf O O Hf O O O O Hf O O O O Hf Hf O O O Hf O O Hf O O O O Hf O Hf Hf O O Hf Hf Hf O O O O O O O O O Hf O O Hf Hf Hf Hf O O O O Hf O O O O O Li Li Li Li O", "tags": "000101011001010100111011011100010111100000010000100101010111101011000101121212111112222212121112122222221121222112121211212212111121221211222111111111", "positions_angstrom": [[7.743, 0.365, 5.517], [9.655, 6.299, 8.136], [7.18, 1.645, 6.392], [8.35, 6.715, 10.992], [1.966, 5.513, 5.719], [2.557, 3.964, 9.61], [10.245, 7.582, 7.351], [1.751, 8.847, 10.157], [2.588, 1.082, 10.941], [6.762, 8.245, 5.323], [7.498, 1.3, 7.97], [0.524, 2.488, 10.639], [8.402, 5.485, 7.485], [5.572, 9.237, 11.747], [0.429, 5.288, 8.057], [2.407, 1.576, 12.49], [3.124, 0.401, 6.744], [3.268, 7.054, 7.482], [8.752, 10.052, 17.175], [10.666, 5.543, 12.64], [8.06, 8.217, 11.458], [9.973, 4.476, 5.766], [5.346, 5.873, 10.999], [4.677, 6.82, 12.112], [5.882, 6.712, 7.31], [11.141, 6.946, 15.02], [7.742, 10.439, 12.717], [7.281, 10.23, 10.066], [1.796, 0.036, 7.614], [5.55, 1.588, 6.193], [4.544, 6.226, 8.068], [0.632, 10.08, 10.591], [3.195, 3.532, 8.16], [9.1, 6.653, 9.576], [1.627, 3.669, 10.909], [10.584, 4.226, 13.558], [6.93, 5.971, 10.833], [1.057, 1.199, 8.508], [6.973, 10.341, 8.519], [4.412, 6.795, 5.183], [4.245, 4.676, 7.686], [9.366, 8.758, 5.331], [4.045, 2.17, 8.269], [4.995, 4.356, 11.348], [7.913, 9.271, 5.912], [8.308, 4.665, 6.088], [7.144, 5.593, 5.284], [2.264, 9.379, 8.659], [1.35, 5.702, 15.874], [2.872, 6.86, 5.904], [5.365, 10.351, 8.161], [4.627, 6.404, 9.637], [7.734, 9.245, 7.561], [3.033, 8.84, 11.196], [6.051, 6.814, 5.698], [0.975, 5.075, 11.267], [7.751, 3.126, 6.062], [7.147, 9.54, 11.541], [6.017, 7.736, 16.219], [1.092, 1.281, 13.305], [1.262, 8.299, 15.649], [1.903, 3.441, 7.148], [9.541, 6.964, 15.092], [0.908, 4.65, 6.625], [1.066, 7.474, 10.068], [4.244, 8.394, 12.163], [0.64, 10.018, 6.642], [0.274, 8.526, 6.151], [4.538, 0.976, 7.311], [1.136, 1.048, 10.128], [1.712, 7.989, 5.513], [9.216, 5.984, 12.127], [9.191, 1.639, 14.271], [3.162, 5.425, 20.177], [10.676, 2.718, 14.774], [11.135, 1.93, 19.97], [10.169, 3.221, 16.667], [3.162, 8.925, 20.18], [6.39, 1.79, 17.943], [5.877, 4.135, 16.325], [3.805, 8.366, 17.362], [11.236, 5.403, 17.83], [10.052, 0.517, 17.285], [4.628, 8.924, 21.577], [7.292, 0.181, 20.475], [8.408, 1.932, 20.178], [5.88, 5.43, 19.993], [7.292, 7.179, 20.476], [7.567, 0.164, 18.232], [5.923, 0.178, 21.95], [1.003, 6.686, 13.425], [8.738, 3.681, 21.994], [3.713, 1.479, 15.568], [4.445, 3.755, 14.833], [1.77, 3.72, 18.332], [8.405, 8.93, 20.18], [2.548, 3.232, 12.198], [4.628, 1.924, 21.577], [9.885, 1.929, 21.558], [11.177, 7.179, 21.925], [8.737, 0.182, 21.993], [11.133, 5.428, 19.97], [4.627, 5.424, 21.575], [5.88, 8.93, 19.994], [8.019, 10.07, 15.736], [0.884, 1.929, 17.801], [3.48, 7.174, 21.994], [9.26, 8.556, 17.425], [3.48, 3.674, 21.993], [5.923, 7.176, 21.951], [2.048, 0.174, 20.458], [1.708, 7.124, 18.298], [4.812, 3.229, 12.943], [2.048, 3.674, 20.456], [3.912, 8.592, 13.715], [3.48, 0.174, 21.998], [8.194, 7.018, 16.579], [9.885, 5.428, 21.558], [7.335, 0.987, 14.468], [4.564, 5.414, 17.123], [11.178, 3.676, 21.926], [9.364, 5.713, 17.561], [11.176, 0.179, 21.926], [5.923, 3.678, 21.952], [5.416, 0.245, 15.182], [5.881, 1.931, 19.994], [4.616, 2.23, 17.167], [7.119, 7.077, 18.382], [5.206, 7.044, 17.991], [2.014, 0.293, 18.32], [3.163, 1.923, 20.18], [1.84, 8.962, 17.422], [2.047, 7.175, 20.456], [9.884, 8.928, 21.558], [4.582, 8.992, 15.499], [8.407, 5.43, 20.179], [6.433, 2.416, 13.298], [6.97, 3.627, 18.223], [8.738, 7.179, 21.992], [7.292, 3.68, 20.476], [11.133, 8.929, 19.97], [3.003, 10.216, 15.962], [1.868, 2.178, 15.892], [7.294, 5.261, 15.827], [3.757, 1.451, 13.373], [1.627, 5.94, 9.616], [8.554, 4.081, 17.0], [3.118, 4.986, 15.86], [9.833, 0.375, 12.957], [7.009, 2.328, 16.058]]}, "run_times": ["melt and quench of 2 cells with the learned potential PET-MAD, 64 runs (150 atoms): 2,123 to 4,184 s each on 4 vCPUs (AMD EPYC, Intel Xeon).", "r²SCAN relaxation, 127 runs (150 atoms): 63 to 584 s each on 16 vCPUs (AMD EPYC, Intel Xeon).", "HSE06 single point, 4 runs (150 atoms): 293 to 664 s each on 16 vCPUs (AMD EPYC)."]}